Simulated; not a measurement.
{"material": "amorphous Y₀.₈Ba₀.₂O₁.₄ on 4H-SiC", "family": "amorphous insulators on GaN and silicon carbide", "design": {"channel": "4H-SiC", "host": "Y", "guest": "Ba", "share": 0.2, "nitrogen": 0}, "what": "one cell of amorphous Y₀.₈Ba₀.₂O₁.₄", "formula": "Ba8Y32O56", "method": "Quenched from the melt with the learned potential PET-MAD, which also gave the vibrations, and relaxed with its cell in r²SCAN (our DFT code). The gap with vibrations is from one snapshot, so its difference from the gap at rest is noisy. A gap is at Γ. It passes over one filled level for every 20 anions, and up to as many empty ones that are spread over fewer than ten atoms. The optical permittivity is from r²SCAN in VASP.", "check_against_measurements": {"summary": "Barriers for holes were compared with 18 photoemission values from three groups, mostly of simple oxides on GaN. A change of insulator within one group's values was 0.63 eV off, against 1.03 eV for predicting no change, but among the metal oxides alone it was hardly better than predicting no change. Barriers for electrons failed the same check (1.6 eV off, no better than no change), and oxynitrides, the interface's own dipole and the other properties are unchecked.", "properties": {"barrier for holes": {"bar": "missed, with an error in a change of 0.63 eV, where 0.5 was allowed and predicting no change gives 1.03", "least_change_taken_as_resolved": "0.65 eV"}}, "failed": {"barrier for electrons": "an error in a change of 1.63 eV, against a bar of 0.50 and 1.60 for predicting no change"}}, "known_limit": "Against 12 measured cases on GaN and SiC, ten of this method's conduction edges were within about 0.8 eV, as often high as low. MgO's was about 3 eV too low, and that of an oxide of Al and Ti 1.5 eV too high. So a change in the barrier for electrons between insulators was no better than predicting none.", "caveats": ["By our own rule, a cell is partly crystallised if its cations' strongest Bragg peak is over half a perfect crystal's. Glassy ones have 0.15 to 0.4 of it, and some lie between.", "The hybrid's gaps of these glasses can miss those of real films by about 2 eV either way. Silica's is 9.9 eV against a measured 8.9 (Afanas'ev and Stesmans, 2000), and MgO's barriers on GaN are 2.3 eV for holes and 0.1 for electrons, against a measured 1.2 and 2.8 (Supardan and colleagues, 2019)."], "quench_ps": 13.8, "partly_crystallised": false, "density_g_cm3": 4.826, "optical_permittivity_zz": 3.522, "gap_ev": {"r2scan": 3.578, "hse06": 4.487, "dielectric_dependent_pbe0": 5.514, "dielectric_dependent_pbe0_with_vibrations": 5.388}, "cations": {"Ba": {"anions_around": 4.625, "median_bond_angstrom": 2.683}, "Y": {"anions_around": 5.688, "median_bond_angstrom": 2.261}}, "largest_force_left_ev_angstrom": 0.044, "structure_from_learned_potential": {"lattice_angstrom": [[11.874, 0.0, 0.0], [0.0, 11.874, 0.0], [0.0, 0.0, 11.874]], "sites_fractional": [["Y", 0.7254, 0.0772, 0.1055], ["Y", 0.5555, 0.0416, 0.8088], ["O", 0.561, 0.5956, 0.1034], ["Ba", 0.9186, 0.8587, 0.3097], ["O", 0.6708, 0.4022, 0.2399], ["O", 0.71, 0.3384, 0.9787], ["O", 0.8743, 0.3469, 0.4091], ["Y", 0.0449, 0.2391, 0.7334], ["O", 0.2828, 0.9458, 0.6067], ["Y", 0.9169, 0.281, 0.0548], ["O", 0.7373, 0.0383, 0.7721], ["O", 0.5343, 0.6194, 0.8375], ["Y", 0.282, 0.0955, 0.7142], ["Y", 0.5265, 0.2638, 0.6127], ["O", 0.1336, 0.4966, 0.3336], ["O", 0.9042, 0.1372, 0.6534], ["O", 0.3361, 0.069, 0.1179], ["O", 0.2871, 0.5163, 0.5849], ["O", 0.8543, 0.1094, 0.9699], ["Y", 0.4975, 0.4425, 0.2797], ["Ba", 0.1824, 0.7999, 0.8357], ["O", 0.7695, 0.8204, 0.9405], ["Y", 0.7244, 0.2489, 0.3392], ["O", 0.5355, 0.8666, 0.7571], ["Y", 0.8917, 0.4804, 0.8296], ["O", 0.5827, 0.0392, 0.9944], ["Y", 0.2162, 0.6229, 0.4363], ["O", 0.8744, 0.7092, 0.4492], ["O", 0.92, 0.4645, 0.0714], ["Y", 0.4378, 0.764, 0.3227], ["Ba", 0.9206, 0.5293, 0.3097], ["Y", 0.6883, 0.7142, 0.4896], ["Y", 0.2393, 0.9569, 0.4271], ["Y", 0.6077, 0.4467, 0.8384], ["O", 0.7578, 0.5781, 0.9106], ["O", 0.35, 0.2569, 0.6704], ["O", 0.7558, 0.3893, 0.7396], ["Y", 0.7361, 0.0684, 0.5789], ["O", 0.0794, 0.2381, 0.1247], ["O", 0.0027, 0.6358, 0.8321], ["O", 0.782, 0.0667, 0.3983], ["Y", 0.4783, 0.8977, 0.5836], ["Y", 0.8806, 0.953, 0.8659], ["Y", 0.034, 0.009, 0.6151], ["O", 0.5828, 0.2359, 0.8022], ["O", 0.2547, 0.7861, 0.3571], ["O", 0.9367, 0.3045, 0.867], ["Y", 0.3383, 0.4199, 0.7654], ["O", 0.7489, 0.9243, 0.1912], ["O", 0.5, 0.8542, 0.1692], ["O", 0.9433, 0.5048, 0.6465], ["O", 0.3349, 0.7864, 0.9798], ["O", 0.5921, 0.1295, 0.2483], ["Y", 0.7287, 0.4945, 0.0875], ["Y", 0.6607, 0.7412, 0.8078], ["Y", 0.6302, 0.9612, 0.3378], ["O", 0.9553, 0.8748, 0.7109], ["O", 0.1387, 0.1625, 0.5899], ["O", 0.3856, 0.3198, 0.2043], ["O", 0.2436, 0.1288, 0.3588], ["O", 0.5307, 0.0765, 0.6228], ["Ba", 0.246, 0.3171, 0.481], ["Y", 0.4739, 0.538, 0.5339], ["Y", 0.3984, 0.1386, 0.2688], ["Y", 0.9069, 0.7042, 0.9869], ["Y", 0.1306, 0.5526, 0.7052], ["O", 0.8338, 0.2006, 0.1977], ["O", 0.6947, 0.2487, 0.5344], ["O", 0.8216, 0.668, 0.1488], ["O", 0.4292, 0.4254, 0.9265], ["O", 0.1122, 0.685, 0.5791], ["O", 0.6586, 0.9052, 0.516], ["O", 0.507, 0.4369, 0.6841], ["O", 0.4381, 0.9542, 0.3897], ["O", 0.6353, 0.7652, 0.3197], ["Y", 0.6608, 0.7641, 0.1378], ["Ba", 0.1398, 0.0587, 0.0232], ["Ba", 0.1912, 0.4106, 0.145], ["Y", 0.7681, 0.2193, 0.8283], ["O", 0.37, 0.0476, 0.8686], ["O", 0.7534, 0.6942, 0.6647], ["O", 0.1555, 0.3791, 0.7527], ["O", 0.6599, 0.5287, 0.4897], ["O", 0.3961, 0.5798, 0.3547], ["O", 0.0084, 0.8609, 0.9768], ["Y", 0.9321, 0.7074, 0.6265], ["Ba", 0.4836, 0.2409, 0.0135], ["O", 0.491, 0.7249, 0.5133], ["Ba", 0.0043, 0.1752, 0.3493], ["Y", 0.4116, 0.6192, 0.9602], ["Y", 0.4232, 0.9388, 0.0283], ["Y", 0.7894, 0.4175, 0.5603], ["O", 0.0512, 0.9696, 0.4381], ["O", 0.2666, 0.588, 0.8326], ["O", 0.1107, 0.076, 0.8013], ["O", 0.47, 0.3573, 0.4461]]}, "structure_after_r2scan": {"lattice_angstrom": [[12.049, 0.258, -0.002], [0.258, 11.763, 0.316], [-0.002, 0.316, 11.763]], "sites_fractional": [["Y", 0.7183, 0.1042, 0.1037], ["Y", 0.5605, 0.0422, 0.8165], ["O", 0.5305, 0.5381, 0.0928], ["Ba", 0.9239, 0.8911, 0.3243], ["O", 0.6661, 0.4029, 0.2497], ["O", 0.718, 0.3233, 0.9909], ["O", 0.8772, 0.3487, 0.4067], ["Y", 0.0358, 0.2772, 0.7119], ["O", 0.3018, 0.9544, 0.6133], ["Y", 0.9171, 0.2861, 0.0526], ["O", 0.7391, 0.0349, 0.7833], ["O", 0.5295, 0.6177, 0.8337], ["Y", 0.2773, 0.1041, 0.7146], ["Y", 0.5305, 0.2639, 0.6105], ["O", 0.1346, 0.5094, 0.3248], ["O", 0.8959, 0.1585, 0.6645], ["O", 0.3347, 0.053, 0.1212], ["O", 0.289, 0.5185, 0.5786], ["O", 0.8596, 0.1032, 0.9772], ["Y", 0.4881, 0.4397, 0.2615], ["Ba", 0.1673, 0.7998, 0.8329], ["O", 0.7639, 0.8085, 0.9469], ["Y", 0.7318, 0.2503, 0.3439], ["O", 0.5375, 0.8676, 0.7694], ["Y", 0.8813, 0.4793, 0.8289], ["O", 0.5825, 0.022, 0.0071], ["Y", 0.2173, 0.6283, 0.431], ["O", 0.8734, 0.7234, 0.4487], ["O", 0.9263, 0.4769, 0.0404], ["Y", 0.4454, 0.7703, 0.3207], ["Ba", 0.9155, 0.544, 0.3197], ["Y", 0.6926, 0.7128, 0.4908], ["Y", 0.2419, 0.96, 0.4388], ["Y", 0.6016, 0.4383, 0.8412], ["O", 0.7443, 0.5725, 0.9113], ["O", 0.3554, 0.2585, 0.6592], ["O", 0.7519, 0.3907, 0.7433], ["Y", 0.7402, 0.0605, 0.5916], ["O", 0.0813, 0.244, 0.124], ["O", 0.9865, 0.634, 0.8083], ["O", 0.7921, 0.061, 0.4105], ["Y", 0.4866, 0.8988, 0.5915], ["Y", 0.8759, 0.9424, 0.8838], ["Y", 0.0282, 0.0319, 0.6294], ["O", 0.5885, 0.2334, 0.8081], ["O", 0.2632, 0.7964, 0.3628], ["O", 0.9389, 0.3005, 0.8668], ["Y", 0.3407, 0.4225, 0.7528], ["O", 0.7523, 0.9445, 0.1938], ["O", 0.495, 0.8062, 0.1408], ["O", 0.9638, 0.4491, 0.6525], ["O", 0.321, 0.7863, 0.9669], ["O", 0.5943, 0.1396, 0.2527], ["Y", 0.7086, 0.4906, 0.0908], ["Y", 0.6624, 0.7296, 0.8109], ["Y", 0.6406, 0.9717, 0.3501], ["O", 0.9361, 0.8919, 0.7082], ["O", 0.1332, 0.1807, 0.5868], ["O", 0.3734, 0.3147, 0.2029], ["O", 0.2484, 0.1308, 0.3616], ["O", 0.5467, 0.0749, 0.6243], ["Ba", 0.2596, 0.3243, 0.4655], ["Y", 0.4829, 0.5373, 0.5223], ["Y", 0.3987, 0.1284, 0.2678], ["Y", 0.9002, 0.6764, 0.9929], ["Y", 0.1251, 0.547, 0.7067], ["O", 0.8399, 0.202, 0.2018], ["O", 0.6995, 0.2459, 0.5371], ["O", 0.7956, 0.6513, 0.1478], ["O", 0.4241, 0.4196, 0.9155], ["O", 0.1001, 0.6796, 0.5716], ["O", 0.6656, 0.9007, 0.5287], ["O", 0.511, 0.4359, 0.6797], ["O", 0.4479, 0.9603, 0.3837], ["O", 0.6367, 0.7864, 0.3194], ["Y", 0.6742, 0.7979, 0.132], ["Ba", 0.143, 0.0692, 0.0161], ["Ba", 0.1857, 0.4201, 0.132], ["Y", 0.7779, 0.214, 0.8261], ["O", 0.3738, 0.0657, 0.872], ["O", 0.763, 0.6811, 0.6696], ["O", 0.1694, 0.3698, 0.7714], ["O", 0.6707, 0.5287, 0.4898], ["O", 0.4009, 0.5858, 0.3484], ["O", 0.9995, 0.8298, 0.9822], ["Y", 0.9305, 0.7299, 0.6296], ["Ba", 0.4587, 0.2299, 0.0061], ["O", 0.5, 0.7269, 0.514], ["Ba", 0.02, 0.1896, 0.3482], ["Y", 0.4037, 0.6135, 0.9532], ["Y", 0.4158, 0.9262, 0.019], ["Y", 0.7925, 0.4035, 0.5627], ["O", 0.0594, 0.9802, 0.4541], ["O", 0.2575, 0.5876, 0.8286], ["O", 0.1154, 0.0577, 0.7964], ["O", 0.4752, 0.3609, 0.4447]]}, "run_times": ["r²SCAN and HSE06 on the channel's crystal in our DFT code (8 atoms): 8 s on 16 vCPUs (Intel Xeon).", "melt, quench and vibrations of the glass with PET-MAD, 6 runs (96 atoms): 862 to 2,388 s each on 4 vCPUs (AMD EPYC, Intel Xeon).", "r²SCAN relaxation of the glass in our DFT code, 6 runs (96 atoms): 106 to 555 s each on 16 vCPUs (AMD EPYC).", "levels of the glass in our DFT code, once with HSE06 and twice with dielectric-dependent PBE0, 6 runs (96 atoms): 224 to 591 s each on 16 vCPUs (AMD EPYC, Intel Xeon).", "melt and quench of the insulator on the channel with PET-MAD, 10 runs (264 atoms): 1,088 to 1,526 s each on 16 vCPUs (AMD EPYC).", "r²SCAN relaxation of the stack in our DFT code, 10 runs (360 atoms): 219 to 447 s each on 16 vCPUs (AMD EPYC)."]}